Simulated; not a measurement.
{"formula": "RbPuSeS", "space_group": "R3m", "property": "Bader charges", "method": {"name": "r²SCAN+rVV10, with Bader's analysis of the density", "program": "our DFT code", "known_error": "In our tests on over 100 crystals, our DFT code's and VASP's mean charges of an element differed by 0.01 e in the median, and by about 0.3 e at most, in perchlorates, where our DFT code's match a calculation with all the electrons."}, "notes": ["A Bader charge is not an oxidation state: in a salt it's usually smaller, and in an alloy it also counts how the atoms share the space.", "Our own script averages the atoms' charges, and gives any maximum of the density on a bond between two like atoms of a non-metal or metalloid to those atoms.", "The values leave out spin–orbit coupling.", "The remaining notes are on the crystal's structure and ground state.", "A partly filled 5f shell has several states in r²SCAN, and a calculation can end in one that is up to 0.1 eV per atom above the lowest, with another gap and another ranking of the magnetic orders.", "r²SCAN puts the filled 5f levels of plutonium too high and the empty ones too low, so the real gap may be much wider than r²SCAN's.", "r²SCAN+rVV10 can choose the wrong magnetic order, or give one to a crystal that really has none."], "caution": "The crystal's structure or ground state is in some doubt; see the notes after the results.", "structure": {"cell": {"a": 4.215, "c": 23.563}, "sites": [["Rb", "3a", 0, 0, 0], ["Pu", "3a", 0, 0, 0.1639], ["Se", "3a", 0, 0, 0.5667], ["S", "3a", 0, 0, 0.769]], "relaxed_in": "r²SCAN+rVV10", "starting_structure": "a calculated one from the Alexandria database"}, "values": {"mean_charges_e": {"Rb": 0.79, "Pu": 1.78, "Se": -1.26, "S": -1.32}, "mean_basin_volumes_Å3": {"Rb": 28.5, "Pu": 21.3, "Se": 36.6, "S": 34.0}}, "ground_state": {"method": "r²SCAN+rVV10", "program": "our DFT code", "energy_above_hull_meV_per_atom": 31, "magnetic_order": "ferromagnetic", "kind_of_order_is_decided_in_this_method": false}, "notes_on_the_results": {"notes": ["The remaining notes are on the crystal's structure and ground state.", "The ground state's moments on plutonium are the spins alone, without the orbital moments that spin–orbit coupling brings. The real moments on plutonium, and their order, may be quite different, or they may vanish.", "The magnetic order is undecided, since the lowest states are too close to rank with confidence.", "A distortion to a lower symmetry strains the crystal by up to 0.6%, which is averaged out in the structure that is given."]}, "run_times": {"this_property": ["Our DFT code, r²SCAN+rVV10 single point with Bader charges (4 atoms, 324 k-points, spin-polarised): 3.7 min on 4 vCPUs (Intel Xeon)."]}}